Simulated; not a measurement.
{"formula": "Cs3TlCa2Br9", "space_group": "P-3m1", "property": "band gap", "method": {"name": "HSE06, without phonons or spin–orbit coupling, but for the values that name the coupling", "program": "dft", "known_error": "We have no test on such magnets, and in our tests on 44 magnetic insulators of 3d metals HSE06 missed the measured gap by 0.7 eV on average."}, "notes": ["Whether the gap is direct is judged in the zone of the magnetic cell, which is twice as large as the crystal's primitive cell and folds its bands.", "That is with the moments along c, and is only an estimate, since a magnet's band edges may be other states in the two methods.", "The remaining notes are on the crystal's structure and ground state.", "r²SCAN+rVV10 can choose the wrong magnetic order, or give one to a crystal that really has none."], "caution": "The crystal's structure or ground state is in some doubt; see the notes after the results.", "values": {"band_gap_eV": 0.67, "gap_type": "indirect", "least_direct_gap_eV": 0.85, "band_gap_with_spin_orbit_eV": 0.67, "sizes_of_the_largest_moments_within_atomic_spheres_μB": {"Tl": 0.29}}, "structure": {"cell": {"a": 8.063, "c": 9.884}, "sites": [["Cs", "1a", 0, 0, 0], ["Cs", "2d", "1/3", "2/3", 0.3377], ["Tl", "1b", 0, 0, 0.5], ["Ca", "2d", "1/3", "2/3", 0.8387], ["Br", "3e", 0.5, 0, 0], ["Br", "6i", 0.1697, 0.8303, 0.6689]], "relaxed_in": "r²SCAN+rVV10", "starting_structure": "a calculated one from the Alexandria database"}, "ground_state": {"method": "r²SCAN+rVV10", "program": "dft", "energy_above_hull_meV_per_atom": 51, "band_gap_eV": 0.24, "band_gap_with_spin_orbit_eV": 0.24, "magnetic_order": "antiferromagnetic"}, "notes_on_the_results": {"notes": ["Spin–orbit coupling doesn't change the gap in r²SCAN+rVV10 on this structure, and so is taken not to change HSE06's.", "The coupling changes the ground state's gap by at most a third, and on average narrows its direct gaps by under a third of the least one, so the bands are taken not to be inverted by it.", "The remaining notes are on the crystal's structure and ground state.", "A non-collinear magnetic order, of which none was calculated, is likely to be lower.", "In its magnetic order, a distortion shifts atoms by up to 0.01 Å, which is averaged out in the structure that is given.", "By the formula's charges, its Tl has a partly filled s shell, so in the real crystal those ions may split into two valences, and have no moments. In our tests the lowest forms of BaBiO₃, SrBiO₃ and BiO₂ had two Bi sites and no moments."]}, "run_times": {"this_property": ["HSE06 single point with band energies, 2 runs (30 atoms, 9 k-points, spin-polarised): 2.7 min (bands at 5 k-points) and 2.7 min (bands at 6 k-points) on 32 vCPUs (Intel Xeon)."]}}